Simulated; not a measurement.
{"material": "amorphous SiO₂/largely crystalline HfO₂ with an oxide layer of 50% Ce and 50% Dy", "family": "dipole layers between amorphous silica and largely crystalline hafnia", "design": {"dopant": "Ce", "codopant": "Dy", "share": 50}, "added_cations_1e14_per_cm2": {"Ce": 3.63, "Dy": 3.63}, "method": "Learned potentials made this structure. NEP89 quenched the two films, and PET-MAD relaxed them, and then, with every mass set to 25 u, melted the middle of the stack at 5000 K, held it at 3200 K for 4.5 ps, cooled it to 1400 K in 9 ps and then to 100 K, and relaxed it. r²SCAN in our DFT code at 500 eV (PAW, Γ point, dipole correction) then relaxed it for up to 12 steps, towards 0.12 eV/Å. Atoms tagged 0 stayed where the potentials put them, and those tagged 2 moved as one body. The undoped stacks' and crystalline oxides' values were calculated beforehand in our DFT code, with the same PAW files. A threshold shift is the vacuum step of a blank, which is the same stack with a layer of HfO₂, less this stack's. The learned potential is poor for open 4f shells, so it melted Y in place of Dy, and only the DFT relaxation tells the two apart. There Dy is trivalent, with its 4f electrons held in the core, so their levels are left out of the gap.", "check_against_measurements": "This method missed its check: for six elements, differences between mean shifts were 0.32 V off, where 0.25 was allowed and predicting no change gives 0.44. That supports a large change's direction, and not its size. The other quantities are unchecked. No measured shift was compared for Ce. Measured with Dy alone, in other stacks: about −0.25 V from a 1 nm cap, of which an unknown share reached the interface (Van Elshocht et al., Journal of Vacuum Science and Technology B 27, 209, 2009).", "limits": "There is no silicon channel, gate metal or fixed charge, and the layer was put at the interface by hand. The potentials have no explicit long-range electrostatics. PET-MAD's energies favour large dipoles more than r²SCAN's do, so it probably exaggerates differences between layers. The slab's free faces can set its gap. The melt's height is fixed by an assumed volume for each oxide, which the added thickness mostly repeats.", "note": "This is one small glass. Its step scatters from glass to glass by 0.6 to 1.2 V, depending on the layer, so only the mean of many is a prediction. A state's shares are as our DFT code divides it among the atoms, and another division would give other shares.", "caution": "Some of these results are doubtful; see the notes after them.", "zero_of_the_shifts": "The blank only adds HfO₂ to HfO₂, which should shift nothing, yet its vacuum step lies 0.26 ± 0.05 V from that of the stack with no layer, for an unknown cause. So the zero of these shifts is unsure by about that much, and those from the blank were mostly more negative than the measured ones.", "threshold_shift_of_all_cells_V": {"mean": -0.493, "standard_error": 0.064, "cells": 121, "mean_from_the_stack_with_no_layer": -0.224}, "r2SCAN": {"vacuum_step_hafnia_less_silica_eV": -0.691, "slab_gap_eV": 1.598, "highest_filled_state_shares": {"O": 0.93, "Si": 0.0, "Hf": 0.02, "Ce": 0.02, "Dy": 0.02}, "lowest_empty_state_shares": {"O": 0.03, "Si": 0.0, "Hf": 0.0, "Ce": 0.97, "Dy": 0.0}, "threshold_shift_V": -1.005, "largest_force_left_eV_per_angstrom": 0.417, "dopants": {"Ce": {"effective_coordination_number": 4.56, "oxygen_bond_angstrom": 2.202, "share_of_its_oxygens_on_Si": 0.44, "share_of_its_oxygens_on_Hf": 0.38}, "Dy": {"effective_coordination_number": 5.77, "oxygen_bond_angstrom": 2.295, "share_of_its_oxygens_on_Si": 0.43, "share_of_its_oxygens_on_Hf": 0.65}}, "Si_O_Si_bridges": 41, "oxygens_on_one_Si": 14, "O_O_bonds": 0}, "structure_from_the_learned_potentials": {"cell_angstrom": [10.5, 10.5, 29.0], "elements": "O O O O O Si Si O O O O O O O Si O O Si O O O Si Si Si Si O O Si O O O Si O Si O O O O O O O Si O O O Si O Si O O Si Si O O Si O Si O O Si Si O O O Si O Si O O Si O Si O O O O Hf Hf O Hf Hf O O O O O O O O Hf O O Hf Hf O Hf O Hf Hf O O O Hf O Hf Hf O Hf O Hf O O O O Hf O Hf Hf O Hf O Hf O Hf O O O O O O O O O O O O O O O Hf Hf Hf O O O O Ce O O Ce O O Dy O Dy O O O O Ce Dy Dy O O Ce O", "tags": "0001000011000001111000010111010011111001001001101011111011010011100111102112122122111112222121222111112112221121221212221112111222121122212121121111111111111111111111", "positions_angstrom": [[8.595, 2.858, 5.114], [7.49, 2.323, 7.424], [4.572, 2.184, 7.709], [5.865, 7.922, 12.579], [8.938, 7.068, 8.365], [7.246, 3.088, 6.015], [4.482, 1.883, 6.119], [7.182, 4.684, 6.298], [4.304, 4.22, 12.267], [4.394, 0.365, 9.535], [0.291, 10.341, 7.779], [3.583, 8.041, 5.662], [9.866, 8.601, 6.072], [5.073, 6.066, 6.226], [10.054, 2.414, 5.716], [5.345, 0.462, 14.69], [7.493, 5.095, 12.978], [4.087, 1.906, 9.238], [2.558, 2.247, 9.706], [5.875, 2.416, 5.435], [7.478, 7.368, 6.264], [3.532, 6.531, 6.266], [8.811, 2.454, 8.346], [4.375, 8.026, 11.901], [6.568, 6.095, 6.801], [8.238, 3.832, 9.144], [2.081, 9.696, 10.17], [1.697, 2.441, 11.111], [2.935, 6.519, 7.787], [3.404, 4.929, 9.845], [10.207, 0.818, 5.378], [3.209, 9.513, 6.25], [6.096, 5.045, 10.54], [0.807, 10.13, 11.047], [1.542, 7.578, 13.789], [0.592, 1.244, 11.066], [8.972, 1.17, 9.268], [2.65, 5.409, 5.452], [6.499, 6.269, 8.422], [5.027, 2.84, 10.143], [4.184, 0.282, 5.874], [2.167, 3.931, 5.993], [0.804, 5.818, 9.174], [8.343, 9.506, 7.891], [10.048, 2.59, 7.326], [7.298, 5.198, 9.479], [10.359, 7.174, 11.118], [9.527, 10.202, 8.788], [8.507, 5.875, 10.364], [0.786, 3.398, 5.29], [4.671, 4.31, 10.712], [2.107, 9.105, 13.639], [9.999, 9.56, 10.191], [4.377, 8.456, 10.292], [9.906, 6.549, 9.694], [2.064, 4.099, 7.628], [3.506, 9.524, 9.442], [0.928, 3.834, 11.309], [1.741, 9.798, 5.654], [5.871, 1.995, 14.561], [8.673, 8.107, 7.096], [3.147, 9.31, 7.852], [0.971, 9.689, 12.566], [4.351, 2.731, 14.465], [3.7, 8.136, 16.838], [3.262, 2.797, 5.589], [2.335, 5.307, 8.699], [3.934, 7.618, 15.371], [2.221, 8.225, 17.647], [3.395, 3.345, 13.294], [3.589, 9.12, 12.866], [0.245, 10.005, 6.188], [3.933, 2.692, 23.819], [5.027, 2.659, 20.249], [10.055, 5.326, 13.399], [1.491, 2.692, 23.88], [8.874, 1.0, 19.798], [2.64, 4.441, 23.454], [9.14, 7.941, 21.865], [0.991, 9.679, 18.652], [0.052, 6.19, 22.355], [9.181, 9.696, 23.816], [4.958, 6.211, 20.269], [1.793, 5.54, 16.635], [2.248, 4.302, 13.899], [2.473, 9.558, 20.024], [7.796, 6.144, 19.862], [9.18, 2.696, 23.818], [6.739, 2.693, 23.873], [2.639, 0.941, 23.453], [6.42, 0.944, 22.055], [4.963, 1.185, 18.133], [7.886, 4.443, 23.447], [3.673, 4.483, 19.764], [1.491, 9.69, 23.878], [0.054, 2.693, 22.349], [9.143, 0.949, 21.862], [0.909, 2.468, 18.208], [3.679, 0.922, 19.685], [6.789, 6.949, 15.977], [4.577, 9.547, 16.887], [9.87, 2.902, 16.864], [2.64, 7.94, 23.456], [10.27, 9.706, 20.274], [0.759, 6.37, 18.103], [5.302, 6.194, 22.345], [6.416, 4.444, 22.056], [7.887, 7.942, 23.447], [0.243, 4.468, 18.566], [6.307, 2.793, 18.557], [3.892, 0.944, 21.868], [2.456, 6.15, 19.496], [6.74, 6.194, 23.871], [3.933, 9.696, 23.825], [8.766, 7.939, 19.798], [3.891, 7.947, 21.868], [3.638, 7.82, 19.801], [7.889, 0.944, 23.445], [1.168, 0.942, 22.064], [0.055, 9.691, 22.349], [10.274, 6.403, 20.125], [8.968, 4.456, 19.692], [2.553, 2.799, 19.536], [5.302, 2.693, 22.346], [9.571, 2.596, 14.322], [10.064, 8.228, 18.126], [7.745, 2.732, 20.078], [1.166, 4.444, 22.068], [1.493, 6.191, 23.886], [3.936, 6.194, 23.822], [10.304, 2.544, 20.163], [6.741, 9.694, 23.873], [8.55, 8.192, 14.306], [5.009, 9.647, 19.936], [9.138, 4.449, 21.863], [3.889, 4.447, 21.866], [9.181, 6.192, 23.827], [7.644, 4.26, 18.105], [1.168, 7.937, 22.067], [6.408, 9.913, 18.192], [5.302, 9.694, 22.35], [8.479, 7.816, 16.321], [7.543, 1.139, 18.148], [6.418, 7.944, 22.056], [2.717, 2.168, 12.381], [2.237, 10.062, 14.932], [8.342, 6.912, 12.726], [7.717, 9.801, 19.883], [7.389, 8.042, 18.21], [0.53, 4.312, 15.595], [9.73, 6.222, 16.612], [1.942, 2.702, 16.466], [5.707, 8.75, 14.747], [10.196, 0.715, 18.154], [3.412, 0.978, 16.073], [4.531, 7.365, 18.028], [3.423, 6.717, 11.901], [6.919, 2.283, 13.366], [7.528, 9.774, 16.328], [8.736, 3.435, 12.751], [8.514, 1.446, 16.106], [6.338, 6.056, 18.091], [4.907, 4.301, 18.227], [2.278, 0.692, 18.104], [1.506, 5.943, 12.421], [6.556, 2.431, 15.985]]}, "structure_after_r2SCAN": {"cell_angstrom": [10.5, 10.5, 29.0], "elements": "O O O O O Si Si O O O O O O O Si O O Si O O O Si Si Si Si O O Si O O O Si O Si O O O O O O O Si O O O Si O Si O O Si Si O O Si O Si O O Si Si O O O Si O Si O O Si O Si O O O O Hf Hf O Hf Hf O O O O O O O O Hf O O Hf Hf O Hf O Hf Hf O O O Hf O Hf Hf O Hf O Hf O O O O Hf O Hf Hf O Hf O Hf O Hf O O O O O O O O O O O O O O O Hf Hf Hf O O O O Ce O O Ce O O Dy O Dy O O O O Ce Dy Dy O O Ce O", "tags": "0001000011000001111000010111010011111001001001101011111011010011100111102112122122111112222121222111112112221121221212221112111222121122212121121111111111111111111111", "positions_angstrom": [[8.595, 2.858, 5.114], [7.49, 2.323, 7.424], [4.572, 2.184, 7.709], [5.763, 7.551, 12.416], [8.938, 7.068, 8.365], [7.246, 3.088, 6.015], [4.482, 1.883, 6.119], [7.182, 4.684, 6.298], [4.35, 4.216, 12.214], [4.419, 0.301, 9.544], [0.291, 10.341, 7.779], [3.583, 8.041, 5.662], [9.866, 8.601, 6.072], [5.073, 6.066, 6.226], [10.054, 2.414, 5.716], [5.208, 0.23, 14.444], [7.468, 4.265, 12.622], [4.091, 1.834, 9.217], [2.524, 2.112, 9.585], [5.875, 2.416, 5.435], [7.478, 7.368, 6.264], [3.532, 6.531, 6.266], [8.811, 2.454, 8.346], [4.281, 7.783, 11.751], [6.568, 6.095, 6.801], [8.265, 3.842, 9.138], [2.103, 9.577, 10.167], [1.699, 2.29, 10.995], [2.935, 6.519, 7.787], [3.413, 4.807, 9.774], [10.207, 0.818, 5.378], [3.209, 9.513, 6.25], [6.075, 5.026, 10.473], [0.808, 9.96, 11.03], [1.521, 7.324, 13.75], [0.609, 1.08, 11.083], [8.986, 1.179, 9.29], [2.65, 5.409, 5.452], [6.499, 6.269, 8.422], [5.016, 2.761, 10.148], [4.184, 0.282, 5.874], [2.167, 3.931, 5.993], [0.789, 5.772, 9.147], [8.343, 9.506, 7.891], [10.048, 2.59, 7.326], [7.316, 5.208, 9.473], [10.456, 7.126, 11.073], [9.527, 10.202, 8.788], [8.492, 5.902, 10.375], [0.786, 3.398, 5.29], [4.682, 4.255, 10.656], [2.08, 8.833, 13.556], [9.989, 9.487, 10.15], [4.398, 8.344, 10.2], [9.901, 6.542, 9.691], [2.064, 4.099, 7.628], [3.525, 9.461, 9.428], [0.816, 3.62, 11.166], [1.741, 9.798, 5.654], [5.888, 1.699, 14.394], [8.673, 8.107, 7.096], [3.147, 9.31, 7.852], [0.958, 9.487, 12.535], [4.479, 2.588, 14.226], [3.722, 7.686, 16.466], [3.262, 2.797, 5.589], [2.335, 5.307, 8.699], [3.995, 7.189, 15.002], [2.274, 7.785, 17.305], [3.448, 3.253, 13.152], [3.571, 8.884, 12.777], [0.245, 10.005, 6.188], [3.927, 2.231, 23.397], [5.029, 2.21, 19.825], [9.9, 4.879, 13.248], [1.485, 2.23, 23.458], [8.863, 0.531, 19.373], [2.634, 3.98, 23.032], [9.135, 7.479, 21.443], [1.019, 9.235, 18.276], [0.046, 5.729, 21.933], [9.175, 9.235, 23.394], [4.976, 5.754, 19.84], [1.819, 5.165, 16.295], [2.226, 4.118, 13.718], [2.484, 9.109, 19.656], [7.785, 5.709, 19.418], [9.175, 2.234, 23.396], [6.733, 2.232, 23.45], [2.634, 0.479, 23.031], [6.414, 0.482, 21.632], [4.945, 0.737, 17.747], [7.88, 3.981, 23.025], [3.696, 4.034, 19.349], [1.485, 9.228, 23.456], [0.048, 2.231, 21.927], [9.137, 0.488, 21.44], [0.882, 2.006, 17.847], [3.678, 0.506, 19.312], [7.032, 6.5, 15.199], [4.597, 9.1, 16.528], [9.804, 2.396, 16.509], [2.634, 7.478, 23.033], [10.257, 9.223, 19.863], [0.791, 5.95, 17.752], [5.296, 5.732, 21.923], [6.41, 3.982, 21.634], [7.881, 7.481, 23.025], [0.249, 4.022, 18.111], [6.328, 2.345, 18.094], [3.887, 0.482, 21.446], [2.467, 5.701, 19.113], [6.734, 5.732, 23.449], [3.927, 9.234, 23.403], [8.767, 7.487, 19.373], [3.886, 7.486, 21.446], [3.66, 7.369, 19.391], [7.884, 0.482, 23.023], [1.162, 0.481, 21.642], [0.05, 9.229, 21.927], [10.261, 5.942, 19.704], [8.972, 3.996, 19.258], [2.55, 2.371, 19.15], [5.296, 2.231, 21.924], [9.871, 2.084, 13.948], [10.086, 7.808, 17.703], [7.754, 2.272, 19.625], [1.16, 3.982, 21.646], [1.487, 5.729, 23.464], [3.93, 5.732, 23.4], [10.288, 2.103, 19.742], [6.735, 9.232, 23.451], [8.965, 7.705, 13.934], [5.024, 9.186, 19.506], [9.132, 3.988, 21.441], [3.883, 3.986, 21.443], [9.175, 5.731, 23.405], [7.672, 3.835, 17.681], [1.162, 7.476, 21.644], [6.397, 9.459, 17.811], [5.296, 9.232, 21.928], [8.609, 7.465, 15.908], [7.554, 0.636, 17.717], [6.412, 7.483, 21.634], [2.806, 2.09, 12.192], [2.204, 9.718, 14.882], [7.908, 6.243, 12.942], [7.706, 9.313, 19.466], [7.395, 7.596, 17.691], [0.463, 3.916, 15.341], [9.722, 5.785, 16.259], [1.938, 2.338, 16.152], [5.624, 8.55, 14.461], [10.214, 0.239, 17.789], [3.418, 0.692, 15.847], [4.568, 6.894, 17.619], [3.232, 6.573, 11.665], [7.222, 1.678, 13.496], [7.482, 9.341, 15.806], [9.035, 2.902, 12.382], [8.47, 1.028, 15.572], [6.38, 5.596, 17.67], [4.934, 3.87, 17.809], [2.276, 0.279, 17.77], [1.326, 5.795, 12.321], [6.479, 2.092, 15.866]]}, "notes_on_the_results": {"known_limit": "Where our DFT code holds a lanthanide's 4f shell in the core, it uses pslibrary's PAW files with an added f projector. That projector was set by agreement with VASP, so a repeat in VASP isn't wholly independent. "}, "run_times": ["melt and quench of 2 cells with the learned potential PET-MAD, 64 runs (166 atoms): 2,069 to 6,482 s each on 4 vCPUs (AMD EPYC, Intel Xeon).", "r²SCAN relaxation in our DFT code, 128 runs (166 atoms): 449 to 12,205 s each on 16 vCPUs (AMD EPYC, Intel Xeon).", "HSE06 single point in our DFT code, 3 runs (166 atoms): 586 to 864 s each on 16 vCPUs (AMD EPYC, Intel Xeon)."]}